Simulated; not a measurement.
{"formula": "Zn2Si2AsP3", "space_group": "C2", "property": "point defect", "of": {"defect": "O on P's site", "site": ["P", "4c", 0.2499, 0.7595, 0.268]}, "method": {"name": "HSE06 supercell at one k-point, with the atoms held where r²SCAN left them after a search in PBEsol, and corrected for its size", "program": "VASP 6.6.1, with our DFT code for the band gap and the permittivities, and pydefect 0.10.1 for the correction", "known_error": "Twenty donors' levels were 0.13 eV from measured ones on average, but the eight deeper than 0.1 eV were 0.3 off and the worst 1.2."}, "notes": ["Only the nearest neighbours are listed, so longer bonds may be left out.", "The remaining notes are on the crystal's structure and ground state.", "The gap in r²SCAN is typically 20 to 30% too narrow, by our tests."], "values": {"host_band_gap_eV": 1.9, "stable_charges": [1, -1], "transition_levels": [{"charges": "+1/-1", "above_valence_band_eV": 1.49, "below_conduction_band_eV": 0.4}]}, "structure": {"cell": {"a": 11.867, "b": 5.424, "c": 5.443, "beta": 116.99}, "sites": [["Zn", "4c", 0.1287, 0, 0.8704], ["Si", "4c", 0.1269, 0.5136, 0.3824], ["As", "2a", 0, 0.2698, 0], ["P", "2b", 0, 0.7427, 0.5], ["P", "4c", 0.2499, 0.7595, 0.268]], "relaxed_in": "r²SCAN", "starting_structure": "a calculated one from the Materials Project"}, "ground_state": {"method": "r²SCAN", "program": "our DFT code", "energy_above_hull_meV_per_atom": 4, "magnetic_order": "none"}, "notes_on_the_results": {"notes": ["Charges from +1 to −1 were calculated, in a supercell of 48 atoms whose images lie 10.1 Å apart. There, at one k-point, VASP relaxed ten defect structures with PBEsol, and then, with r²SCAN, the best at each charge that the defect held. A relaxation stops, often at its first step in the second functional, once it is predicted to gain under 4 meV more in the first or 8 meV in the second, and that gain is counted. One that runs out of steps may have up to 50 meV left. The size correction (after Kumagai and Oba) uses a static permittivity of 11.5 to 11.6 by axis. Of two sites it is on the one that is lowest at a charge of +1, by 0.06 eV in PBEsol. Its other charges were started only there, and on another site its levels may differ.", "VASP then ran HSE06 on three of the defect's structures and on the perfect cell, with the atoms held. Those are the states that were stable in r²SCAN or might become so, and the hybrid hasn't tested any other charge. The valence-band top is the perfect cell's highest level, moved by r²SCAN's step from its k-point to the true top, and the gap of 1.9 eV is HSE06's by our DFT code.", "As the Fermi level rises through the gap, the defect's charge goes from +1 to −1. (+1/−1) lies 1.49 eV above the valence-band top and 0.40 eV below the conduction-band bottom. It takes more than one electron at once (negative U), and there the charge 0 lies 0.28 eV higher.", "Counting from the valence-band top, the study from r²SCAN's energies, in the same gap, has (+1/−1) at 1.45 eV.", "At a charge of +1, it has 2 Si at 1.70 Å, where P had 2 Si at 2.26 Å and 2 Zn at 2.37 Å, and lies 0.8 Å off the site. At a charge of −1, it has 1 Si at 1.63 Å and 2 Zn at 2.05 to 2.17 Å, where P had 2 Si at 2.26 Å and 2 Zn at 2.37 Å, and lies 0.9 Å off the site."]}, "run_times": {"this_property": ["Our DFT code, r²SCAN single point (8 atoms, 60 k-points): 5 s on 4 vCPUs (Intel Xeon).", "Our DFT code, HSE06 single point with band energies (8 atoms, 5×5×5 k-mesh, bands at 3 k-points): 59 s on 16 vCPUs (Intel Xeon).", "Our DFT code, r²SCAN single point with band energies (8 atoms, 128 k-points, bands at 4 k-points): 8 s on 4 vCPUs (Intel Xeon).", "Our DFT code, r²SCAN DFPT Γ-point phonons, permittivity and Born charges with their ground state (8 atoms, 128 k-points, 320-point k-mesh for the field's response in a reduced basis): 3.0 min on 16 vCPUs (Intel Xeon).", "pydefect, finite-size charge corrections, 14 runs: 2 s each on 4 vCPUs, summing to 28 s.", "Its runs, timed or not, include those on the perfect crystal, and the semilocal search for the defect's structures."]}}